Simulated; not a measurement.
{"formula": "BaIn3Sn", "space_group": "Cmcm", "property": "Mössbauer parameters", "of": {"nucleus": "119Sn"}, "method": {"name": "r²SCAN", "program": "dft", "known_error": "In our tests its isomer shifts missed 27 measured ones by 0.12 mm/s on average, and its splittings were typically a quarter off, and too large for tin(II)."}, "notes": ["The parameters are for atoms at rest. Velocities are for the γ ray of 23.87 keV. The splitting has the sign of eQVzz, for the excited level's tabulated quadrupole moment Q of −132 mb (Stone, IAEA, INDC(NDS)-0833, 2021).", "The isomer shift is against CaSnO₃ or SnO₂, from the density at the nucleus by a straight line that is fitted to the measured shifts of 27 sites. How well it ranks similar crystals hasn't been tested.", "Spin–orbit coupling is left out, which can move the gradients at and beside In and Sn. In our tests it moved some heavy elements' by next to nothing, and Bi's in Bi₂Se₃ by over half.", "The remaining notes are on the crystal's structure and ground state.", "r²SCAN puts grey tin, the reference for Sn, about 0.1 eV per atom too far below white tin, the metal (against the real difference in Mehl et al., arXiv:2010.07168). So a metal's formation energy can be about 0.1 eV too high for each Sn atom, as our fit to measured intermetallics also finds, with a wide scatter. That changes its energy above the hull only where elemental Sn is a competing phase."], "values": {"sites": {"Sn": {"isomer_shift_mm_per_s": 2.04, "quadrupole_splitting_mm_per_s": -0.2, "Vzz_1e21_V_per_m2": 2.27, "asymmetry": 0.59, "Vzz_axis": "along a"}}}, "structure": {"cell": {"a": 7.382, "b": 11.498, "c": 7.342}, "sites": [["Ba", "4c", 0, 0.2418, 0.25], ["In", "4c", 0, 0.6294, 0.25], ["In", "8e", 0.2588, 0, 0], ["Sn", "4c", 0, 0.8774, 0.25]], "relaxed_in": "r²SCAN", "starting_structure": "a calculated one from the Alexandria database"}, "ground_state": {"method": "r²SCAN", "program": "dft", "energy_above_hull_meV_per_atom": 17, "magnetic_order": "none"}, "notes_on_the_results": {"notes": ["By Löwdin's projections, Sn's valence shell holds 1.31 s and 2.76 p electrons, of which the p orbital along the axis of Vzz holds 0.91 electrons, and the two across it 0.92 each on average. These counts move charge from anions to cations, so they compare only between sites with like neighbours, and to about 0.03 electron. In our tests an imbalance of under 0.2 electron followed the gradient poorly. In a few test crystals an s electron was worth about +3.6 mm/s of shift, and a p electron −0.4."]}, "run_times": {"this_property": ["r²SCAN single point with electric field gradients, 2 runs (10 atoms): 13 s (576 k-points) and 30 s (1,440 k-points) on 16 vCPUs (AMD EPYC).", "r²SCAN single point (10 atoms, 300 k-points): 35 s on 4 vCPUs (AMD EPYC).", "Together these used 14 vCPU-minutes."]}}